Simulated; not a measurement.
{"title": "On β-ZrF₄(100), one Zr atom takes 2 dmae in exchange for the surface's halide", "sort": "ligand exchange", "process": "A model of a step in thermal atomic layer etching. Materials and reagents are varied systematically, so this pair needn't be a known or workable etch.", "surface": "β-ZrF₄(100). The reacting atom is one of the top Zr atoms, chosen for its low coordination. It starts with 6 F as neighbours, of which 1 F is terminal.", "notation": "Each energy is that of its equation's right side less the left, so it's negative where energy is released. What isn't in square brackets is a gas. dmae is 2-dimethylaminoethoxide.", "series": [{"series": "On fluorides and fluorinated surfaces, a metal atom takes 2 dmae in exchange for the surface's halide", "what_changes": "the surface", "here": "β-ZrF₄(100)"}, {"series": "On β-ZrF₄(100), one Zr atom takes 2 of an anionic ligand in exchange for the surface's halide", "what_changes": "the ligand", "here": "dmae"}, {"series": "On β-ZrF₄(100), one Zr atom takes one dmae after another", "what_changes": "their number", "here": 2}], "method": {"slab": "The slab was cut from the crystal, at r²SCAN+rVV10's lattice, as a stoichiometric and nonpolar one whose ending the learned potential PET-MAD chose. Both its sides were relaxed in r²SCAN+rVV10 before its lowest atoms were held. For this record DFT relaxed all but the 54 held atoms of the slab's 160 (Zr₃₂F₁₂₈), in a periodic cell of 12.59 by 12.59 Å at 75° (1.54 nm²) that is 32.5 Å high.", "dft": "Plane-wave PAW DFT in our DFT code, with a cutoff of 570 eV (around which the plane waves fade out), the Γ point alone, Gaussian smearing of 0.02 eV and a dipole correction. Each gas is one molecule in a box, at the same cutoff. Structures were converged on r²SCAN+rVV10's own forces, to 0.03 eV/Å unless a doubt says otherwise, by our optimiser, in which a learned potential only chooses the next point. Each energy is then a single point with a search for lower electronic states, magnetic ones included. The values in HSE06-D3(BJ), rev-vdW-DF2, RPBE and ωB97M-V are such single points on r²SCAN+rVV10's structures, and not those methods' own minima or saddles. RPBE has no dispersion term, so can put a state that dispersion binds, as it does a large adsorbed molecule, far too high.", "search": "Each changed surface was searched with the potential PET-MAD-S 1.6, learned from r²SCAN without spin, with D3(BJ) added, in 144 to 480 relaxations from random starts, short hot dynamics, ligands placed anew and hops of anions. Only forms in which every ligand is whole and bonded to the reacting atom, and no other metal atom has moved by over 1.6 Å, were counted. Those counts include a deeper search, from new starts and with more moves of anions, for the surface with 2 dmae on its Zr atom and 2 F fewer and the surface without its Zr atom and 4 F. The vacancy was also searched without the limit on moves, which gained 0.1 eV at most. More starts were then made from these states' forms and their relatives' (with other ligands, or more or fewer, on this slab or a like one), and most were first relaxed and ranked with a second learned potential. Such a start led DFT to the given form of [the surface with 2 dmae on its Zr atom and 2 F fewer]. This record's counts and times leave out that ranking, and the starts that weren't kept. Molecules' shapes and spins were searched with the learned potential OrbMol-v2. DFT relaxed the lowest one or few of each, and its own lowest is given. A lower form may exist.", "crystal": "The bulk crystal is ZrF₄ in the space group C2/c, relaxed in r²SCAN+rVV10, with a 3×3×4 mesh of k-points."}, "known_errors": ["This sort missed our check against the temperatures at which chlorosilanes and TiCl₄ begin to etch fluoride powders, which tests only an order. Over 17 cases, the energy of an atom's whole removal from one flat face in r²SCAN+rVV10 put 28 of 38 like pairs (74%) in the measured order, where the mark was 75% and chance gives 50%. Those cases rest on seven slabs, and no other ligand or sort of surface was tested.", "A search with twice the effort and another seed led DFT to a form of one of the changed surfaces over 0.1 eV lower in 11 of 46 repeated cases (by up to 1.33 eV). Those repeats were made without any deeper search. On halides, slabs with 1.5 to 2.1 times the atoms changed 12 cases' energies by 0.076 eV on average (2.1% of their mean size), and by at most 0.22. VASP, on the same structures and where it found the same total moments, changed 26 cases' energies by 0.035 eV on average (1.3% of their mean size), and by at most 0.18. A finer k-mesh changed 24 cases' energies by 0.007 eV on average (0.2% of their mean size), and by at most 0.08.", "With two or more ligands on the atom, one search alone can miss a far lower form. ", "Molecules and crystals passed our check of the changes between like cases, against measured or tabulated enthalpies, which include the vibrations that these energies lack. r²SCAN+rVV10's mean errors, with their shares of the enthalpies' mean size, were 0.17 eV (5%) for 19 sublimations of halides, 0.10 eV (9%) for 13 gaseous dimers and adducts, 0.31 eV (33%) for 9 gas reactions that each exchange two to four F for Cl (half of it from InF₃ alone) and 0.33 eV (35%) for 4 reactions that form gaseous acetylacetonates. In the first two groups its values mostly lie above the enthalpies. On r²SCAN+rVV10's structures the four shares were 4, 8, 50 and 52% in HSE06-D3(BJ); 11, 10, 39 and 46% in rev-vdW-DF2; 43, 42, 41 and 53% in RPBE; 4, 5, 35 and 24% in ωB97M-V.", "Energies are electronic ones, extrapolated to no smearing, with no zero-point, thermal or entropy terms and no spin–orbit coupling. They hold for this slab and coverage, and the slab's size wasn't varied for this case.", "These are differences between minima. No barrier was calculated, nor any decomposition of the ligands, and each gas is the one written molecule, though some would condense or form larger ones."], "values": [{"quantity": "energy to take up the last ligand from its acid", "definition": "[the surface with 1 dmae on its Zr atom and 1 F fewer] + Hdmae → [the surface with 2 dmae on its Zr atom and 2 F fewer] + HF", "eV": {"r²SCAN+rVV10": -0.25, "HSE06-D3(BJ)": -0.15, "rev-vdW-DF2": -0.04, "ωB97M-V": -0.32}}, {"quantity": "energy for the atom to leave with its ligands", "definition": "[the surface with 2 dmae on its Zr atom and 2 F fewer] → [the surface without its Zr atom and 4 F] + ZrF₂(dmae)₂", "eV": {"r²SCAN+rVV10": 4.52, "HSE06-D3(BJ)": 4.11, "rev-vdW-DF2": 3.41, "RPBE": 0.0, "ωB97M-V": 4.62}, "agreement": "The 4 methods with dispersion agree on the sign, and span 1.21 eV, or 27% of r²SCAN+rVV10's value."}, {"quantity": "energy for the atom to leave as its plain halide", "definition": "[the starting surface] → [the surface without its Zr atom and 4 F] + ZrF₄", "eV": {"r²SCAN+rVV10": 3.45, "HSE06-D3(BJ)": 3.1, "rev-vdW-DF2": 2.56, "RPBE": 0.65, "ωB97M-V": 3.49}, "agreement": "The 4 methods with dispersion agree on the sign, and span 0.93 eV, or 27% of r²SCAN+rVV10's value. RPBE, without dispersion, has the same sign as r²SCAN+rVV10."}, {"quantity": "energy of the whole removal from this site", "definition": "[the starting surface] + 2 Hdmae → [the surface without its Zr atom and 4 F] + ZrF₂(dmae)₂ + 2 HF", "eV": {"r²SCAN+rVV10": 3.15, "HSE06-D3(BJ)": 2.89, "rev-vdW-DF2": 2.43, "RPBE": 1.4, "ωB97M-V": 3.14}, "agreement": "The 4 methods with dispersion agree on the sign, and span 0.72 eV, or 23% of r²SCAN+rVV10's value. RPBE, without dispersion, has the same sign as r²SCAN+rVV10."}, {"quantity": "energy of the whole removal from the bulk crystal", "definition": "[one Zr atom's share of the bulk crystal] + 2 Hdmae → ZrF₂(dmae)₂ + 2 HF", "eV": {"r²SCAN+rVV10": 2.3, "HSE06-D3(BJ)": 2.08, "rev-vdW-DF2": 1.75, "RPBE": 1.13, "ωB97M-V": 2.27}, "agreement": "The 4 methods with dispersion agree on the sign, and span 0.55 eV, or 24% of r²SCAN+rVV10's value. RPBE, without dispersion, has the same sign as r²SCAN+rVV10."}], "states": {"about": "All of these are r²SCAN+rVV10's, unless a key names another method. An atom's number is its place in the cell, and a bonded neighbour is any atom within about 1.3 times the sum of the covalent radii. A slab's gap and edges are those of the whole thin slab at its k-points, surface states and underside included, so they aren't the material's own. Where a molecule has no bound empty level, its LUMO is a state of its box. The dipole is the whole cell's, and is positive where its positive end is on top. Numbers differ from state to state. Positions are those of the reacting atom, its ligands and their bonded neighbours, or of the atoms around a vacancy, with the vacuum along +z.", "each": [{"state": "the starting surface", "formula": "Zr₃₂F₁₂₈", "bonded_neighbours_Å": {"Zr25": "F143 1.87, F133 2.02, F110 2.03, F119 2.04, F124 2.05, F116 2.12"}, "bonds_that_tie_it_to_the_surface_Å": {"Zr25": [2.02, 2.03, 2.04, 2.05, 2.12]}, "bader_charges_e": {"Zr25": 2.88}, "gap_eV": {"r²SCAN+rVV10": 5.56, "HSE06-D3(BJ)": 7.06}, "band_edges_from_the_vacuum_eV": {"r²SCAN+rVV10": {"highest_filled": -10.82, "lowest_empty": -5.26}, "HSE06-D3(BJ)": {"highest_filled": -11.98, "lowest_empty": -4.92}}, "dipole_e_Å": 0.01, "positions_Å": "Zr25 15.18 11.83 17.91; F110 17.09 11.22 18.23; F116 15.98 12.85 16.23; F119 13.26 11.81 17.20; F124 15.23 10.32 16.52; F133 14.82 13.74 18.44; F143 14.66 11.03 19.52"}, {"state": "the surface with 1 dmae on its Zr atom and 1 F fewer", "formula": "Zr₃₂C₄H₁₀NOF₁₂₇", "other_starts_relaxed_by_dft_lie_higher_by_eV": [0.15, 0.28, 1.07], "bonded_neighbours_Å": {"Zr25": "O160 1.93, F119 2.07, F110 2.08, F133 2.09, F124 2.11, F116 2.22, N163 2.38"}, "bonds_that_tie_it_to_the_surface_Å": {"Zr25": [2.07, 2.08, 2.09, 2.11, 2.22]}, "ligands'_bonds_to_metal_atoms_Å": ["dmae: O160–Zr25 1.93, N163–Zr25 2.38"], "rise_from_its_starting_place_Å": 0.07, "bader_charges_e": {"Zr25": 2.78, "O160": -1.15, "N163": -1.09, "sum over the ligands": -0.38}, "gap_eV": {"r²SCAN+rVV10": 3.55, "HSE06-D3(BJ)": 4.7}, "dipole_e_Å": 1.08}, {"state": "the surface with 2 dmae on its Zr atom and 2 F fewer", "formula": "Zr₃₂C₈H₂₀N₂O₂F₁₂₆", "other_starts_relaxed_by_dft_lie_higher_by_eV": [0.41, 0.45, 0.45, 0.67], "bonded_neighbours_Å": {"Zr25": "O175 1.91, O159 2.32, F133 1.94, F116 2.12, F119 2.12, F110 2.18, F124 2.19"}, "bonds_that_tie_it_to_the_surface_Å": {"Zr25": [2.12, 2.12, 2.18, 2.19]}, "ligands'_bonds_to_metal_atoms_Å": ["dmae: O159–Zr24 2.09, O159–Zr25 2.32, N162–Zr24 2.44", "dmae: O175–Zr25 1.91, N178–Zr21 2.43"], "rise_from_its_starting_place_Å": 0.07, "bader_charges_e": {"Zr25": 2.81, "O159": -1.21, "N162": -1.09, "O175": -1.2, "N178": -1.06, "sum over the ligands": -0.93}, "gap_eV": {"r²SCAN+rVV10": 3.84, "HSE06-D3(BJ)": 4.97}, "band_edges_from_the_vacuum_eV": {"r²SCAN+rVV10": {"highest_filled": -7.04, "lowest_empty": -3.2}, "HSE06-D3(BJ)": {"highest_filled": -7.78, "lowest_empty": -2.81}}, "dipole_e_Å": 1.74, "positions_Å": "Zr21 18.65 9.66 17.94; Zr24 13.99 15.72 17.94; Zr25 15.14 11.92 17.98; F110 17.08 10.92 18.07; F116 16.00 13.01 16.38; F119 13.24 11.74 17.06; F124 15.29 10.44 16.37; F133 16.23 12.96 19.21; O159 13.85 13.74 18.60; C160 13.55 13.51 20.00; C161 14.19 14.61 20.82; N162 13.67 15.91 20.35; C163 12.29 16.10 20.83; C164 14.49 17.02 20.90; H165 12.47 13.46 20.12; H166 13.95 12.54 20.31; H167 13.98 14.47 21.89; H168 15.27 14.59 20.66; H169 11.60 15.41 20.35; H170 11.96 17.11 20.61; H171 12.26 15.95 21.92; H172 14.14 17.96 20.49; H173 15.53 16.88 20.63; H174 14.39 17.04 21.99; O175 14.70 10.54 19.23; C176 14.87 9.38 19.99; C177 16.08 8.55 19.60; N178 17.46 9.06 19.97; C179 17.45 10.26 20.84; C180 18.18 7.99 20.71; H181 14.90 9.64 21.05; H182 14.00 8.73 19.84; H183 15.96 7.57 20.07; H184 16.05 8.37 18.52; H185 16.92 11.08 20.38; H186 18.48 10.56 21.01; H187 17.00 10.02 21.81; H188 19.23 8.26 20.80; H189 18.09 7.05 20.18; H190 17.74 7.89 21.70"}, {"state": "Hdmae", "formula": "C₄H₁₁NO", "bonded_neighbours_Å": {"H1": "O2 0.97"}, "bader_charges_e": {"H1": 0.57, "O2": -1.14, "N5": -1.05}}, {"state": "HF", "formula": "HF", "bonded_neighbours_Å": {"H1": "F2 0.92"}, "bader_charges_e": {"H1": 0.72, "F2": -0.72}}, {"state": "the surface without its Zr atom and 4 F", "formula": "Zr₃₁F₁₂₄", "other_starts_relaxed_by_dft_lie_higher_by_eV": [0.0, 0.06, 0.11, 0.2], "bonded_neighbours_Å": {"F121": "Zr27 1.91", "F129": "Zr24 1.89", "F109": "Zr21 1.89", "Zr24": "F139 1.89, F129 1.89, F114 2.02, F115 2.12, F140 2.15, F120 2.17", "Zr21": "F109 1.89, F137 1.89, F138 2.05, F110 2.08, F112 2.13, F124 2.15", "Zr23": "F144 1.86, F111 2.04, F113 2.07, F116 2.07, F132 2.08, F123 2.09", "Zr26": "F89 2.03, F69 2.04, F120 2.05, F91 2.05, F67 2.09, F131 2.10, F128 2.11", "F116": "Zr23 2.07, Zr7 2.21"}, "gap_eV": {"r²SCAN+rVV10": 5.34, "HSE06-D3(BJ)": 6.87}, "dipole_e_Å": -0.05, "positions_Å": "Zr21 18.72 9.60 18.00; Zr23 11.12 11.19 16.97; Zr24 13.94 15.61 17.89; Zr26 16.74 14.57 15.05; F109 17.22 10.01 19.06; F116 12.07 10.85 15.17; F121 15.20 10.43 16.27; F129 13.27 13.93 18.42"}, {"state": "ZrF₂(dmae)₂", "formula": "ZrC₈H₂₀N₂O₂F₂", "other_starts_relaxed_by_dft_lie_higher_by_eV": [0.05], "bonded_neighbours_Å": {"Zr1": "F3 1.94, F2 1.96, O4 1.99, O20 2.00, N23 2.52, N7 2.53"}, "bader_charges_e": {"Zr1": 2.67, "F2": -0.75, "F3": -0.73, "O4": -1.21, "N7": -1.08, "O20": -1.22, "N23": -1.08}, "homo_lumo_gap_eV": {"r²SCAN+rVV10": 5.46, "HSE06-D3(BJ)": 6.37}, "positions_Å": "Zr1 10.37 9.39 9.03; F2 9.83 10.52 10.54; F3 11.28 7.90 9.87; O4 11.99 10.12 8.13; C5 12.07 11.11 7.14; C6 10.66 11.44 6.66; N7 9.75 11.53 7.82; C8 10.08 12.70 8.64; C9 8.37 11.62 7.36; H10 12.67 10.76 6.29; H11 12.57 12.00 7.54; H12 10.29 10.62 6.04; H13 10.64 12.36 6.06; H14 10.01 13.63 8.05; H15 11.09 12.61 9.05; H16 9.39 12.75 9.48; H17 8.20 12.52 6.75; H18 8.12 10.74 6.78; H19 7.71 11.68 8.23; O20 9.32 8.61 7.52; C21 8.27 7.69 7.58; C22 8.20 7.10 8.98; N23 8.38 8.18 9.97; C24 7.21 9.06 10.01; C25 8.63 7.64 11.31; H26 8.41 6.89 6.85; H27 7.31 8.18 7.32; H28 9.04 6.41 9.12; H29 7.26 6.55 9.15; H30 7.03 9.49 9.02; H31 7.41 9.87 10.71; H32 6.31 8.52 10.32; H33 7.76 7.07 11.67; H34 9.50 6.99 11.27; H35 8.83 8.46 11.99"}, {"state": "ZrF₄", "formula": "ZrF₄", "bonded_neighbours_Å": {"Zr1": "F5 1.90, F3 1.90, F2 1.90, F4 1.90"}, "bader_charges_e": {"Zr1": 2.75, "F5": -0.69}}]}, "run_times": ["r²SCAN+rVV10 relaxation in our DFT code, with the learned potential PET-MAD choosing the steps, 20 runs (155 to 190 atoms): 52 to 480 s each on 16 vCPUs (AMD EPYC, AMD EPYC 9755, Intel Xeon).", "r²SCAN+rVV10 single point in our DFT code, with a search for lower electronic states, 20 runs (155 to 190 atoms): 105 to 447 s each on 16 vCPUs (AMD EPYC, AMD EPYC 9755, Intel Xeon).", "search for low forms with the learned potential PET-MAD and D3(BJ), 5 runs (155 to 190 atoms): 2,225 to 5,643 s each on 16 vCPUs (AMD EPYC, Intel Xeon).", "search for low forms with the learned potential PET-MAD and D3(BJ), 3 runs (155 to 160 atoms): 2,904 to 3,748 s each on 32 vCPUs (AMD EPYC).", "rev-vdW-DF2 single point in our DFT code, with a search for lower electronic states, 5 runs (155 to 190 atoms): 51 to 168 s each on 16 vCPUs (AMD EPYC, AMD EPYC 9755).", "RPBE single point in our DFT code, with a search for lower electronic states, 5 runs (155 to 190 atoms): 42 to 239 s each on 16 vCPUs (AMD EPYC, AMD EPYC 9755, Intel Xeon).", "HSE06-D3(BJ) single point in our DFT code, with a search for lower electronic states, 2 runs (155 to 160 atoms): 21 to 23 s each on one H200.", "ωB97M-V single point in our DFT code, with a search for lower electronic states (160 atoms): 59 s on one H200.", "HSE06-D3(BJ) single point in our DFT code, with a search for lower electronic states (175 atoms): 723 s on 16 vCPUs (AMD EPYC).", "a run of our DFT code that needed more memory (175 atoms): 1,332 s on 16 vCPUs (Intel Xeon).", "ωB97M-V single point in our DFT code, with a search for lower electronic states, 4 runs (155 to 190 atoms): 62 to 88 s each on one H100.", "HSE06-D3(BJ) single point in our DFT code, with a search for lower electronic states, 2 runs (155 to 190 atoms): 22 to 40 s each on one H100.", "search for a molecule's low forms with the learned potential OrbMol-v2, 4 runs (2 to 35 atoms): 13 to 103 s each on 8 vCPUs (AMD EPYC, Intel Xeon).", "r²SCAN+rVV10 relaxation of a molecule in our DFT code, with the learned potential OrbMol-v2 choosing the steps, 5 runs (2 to 35 atoms): 12 to 97 s each on 16 vCPUs (AMD EPYC, Intel Xeon).", "r²SCAN+rVV10 single point of a molecule in our DFT code, with a search for lower electronic states, 3 runs (2 to 17 atoms): 32 to 51 s each on 8 vCPUs (AMD EPYC).", "rev-vdW-DF2 single point of a molecule in our DFT code, with a search for lower electronic states, 3 runs (2 to 17 atoms): 18 to 31 s each on 8 vCPUs (AMD EPYC).", "RPBE single point of a molecule in our DFT code, with a search for lower electronic states, 3 runs (2 to 17 atoms): 9 to 18 s each on 8 vCPUs (AMD EPYC).", "HSE06-D3(BJ) single point of a molecule in our DFT code, with a search for lower electronic states, 2 runs (5 to 17 atoms): 12 to 17 s each on one H200.", "ωB97M-V single point of a molecule in our DFT code, with a search for lower electronic states, 2 runs (5 to 17 atoms): 14 to 19 s each on one H200.", "HSE06-D3(BJ) single point of a molecule in our DFT code, with a search for lower electronic states (2 atoms): 19 s on 8 vCPUs (AMD EPYC).", "ωB97M-V single point of a molecule in our DFT code, with a search for lower electronic states (2 atoms): 66 s on 8 vCPUs (AMD EPYC).", "r²SCAN+rVV10 single point of a molecule in our DFT code, with a search for lower electronic states, 2 runs (35 atoms): 110 to 199 s each on 16 vCPUs (AMD EPYC, Intel Xeon).", "rev-vdW-DF2 single point of a molecule in our DFT code, with a search for lower electronic states (35 atoms): 43 s on 16 vCPUs (AMD EPYC).", "RPBE single point of a molecule in our DFT code, with a search for lower electronic states (35 atoms): 40 s on 16 vCPUs (Intel Xeon).", "HSE06-D3(BJ) single point of a molecule in our DFT code, with a search for lower electronic states (35 atoms): 176 s on 16 vCPUs (Intel Xeon).", "ωB97M-V single point of a molecule in our DFT code, with a search for lower electronic states (35 atoms): 500 s on 16 vCPUs (Intel Xeon).", "r²SCAN+rVV10 single point of the bulk crystal in our DFT code, with a search for lower electronic states (30 atoms): 18 s on 16 vCPUs (AMD EPYC).", "rev-vdW-DF2 single point of the bulk crystal in our DFT code, with a search for lower electronic states (30 atoms): 11 s on 16 vCPUs (AMD EPYC).", "RPBE single point of the bulk crystal in our DFT code, with a search for lower electronic states (30 atoms): 10 s on 16 vCPUs (AMD EPYC).", "HSE06-D3(BJ) single point of the bulk crystal in our DFT code, with a search for lower electronic states (30 atoms): 23 s on one H200.", "ωB97M-V single point of the bulk crystal in our DFT code, with a search for lower electronic states (30 atoms): 36 s on one H200."]}